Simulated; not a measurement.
{"formula": "La2RhGa10", "space_group": "I4/mmm", "property": "electric field gradients and quadrupole couplings", "method": {"name": "r²SCAN", "program": "dft", "known_error": "In our tests on 74 crystals, 83 quadrupole couplings of various elements lay typically 10% from the measured ones, and within 25% four times in five, though small ones can be far off."}, "caution": "Some of these results are doubtful; see the notes after them.", "values": {"sites": null}, "structure": {"cell": {"a": 4.357, "c": 26.539}, "sites": [["La", "4e", 0, 0, 0.1432], ["Rh", "2a", 0, 0, 0], ["Ga", "4d", 0, 0.5, 0.25], ["Ga", "4e", 0, 0, 0.3028], ["Ga", "4e", 0, 0, 0.3948], ["Ga", "8g", 0, 0.5, 0.0495]], "relaxed_in": "r²SCAN", "starting_structure": "a guess, made by putting other elements into another crystal's structure, and relaxing or resizing it with learned potentials"}, "ground_state": {"method": "r²SCAN", "program": "dft", "energy_above_hull_meV_per_atom": 0, "magnetic_order": "none"}, "notes_on_the_results": {"notes": ["The gradients are for atoms at rest. Vzz is the tensor's principal value of largest size, in 10²¹ V/m², and η its asymmetry. C_Q is the size of eQVzz/h, for ⁶⁹Ga, which has spin 3/2 and Q = +171 mb (Stone, IAEA, INDC(NDS)-0833, 2021). A site's number counts its element's sites in the structure's order. None is given as a value, since a gradient at Ga didn't settle.", "At Ga1, Vzz = −5.66 along c and η = 0, so ⁶⁹Ga has C_Q = 23.4 MHz and its NQR line at 11.7 MHz.", "At Ga2, Vzz = −1.57 along c (towards a neighbouring Ga) and η = 0, so ⁶⁹Ga has C_Q = 6.50 MHz and its NQR line at 3.25 MHz.", "The gradient at Ga3 didn't settle, since its Vzz of about −0.16 changes by 0.05 on a coarser mesh of k-points.", "At Ga4, Vzz = +9.29 at right angles to c and η = 0.18, so ⁶⁹Ga has C_Q = 38.4 MHz and its NQR line at 19.3 MHz.", "By Löwdin's projections, Ga1's p orbital along the axis of Vzz holds 0.77 electrons, and the two across it 0.62 each on average; Ga2's p orbital along the axis of Vzz holds 0.75 electrons, and the two across it 0.75 each on average; Ga4's p orbital along the axis of Vzz holds 0.55 electrons, and the two across it 0.74 each on average. These counts move charge from anions to cations, so they compare only between sites with like neighbours, and to about 0.03 electron. In our tests an imbalance of under 0.2 electron followed the gradient poorly.", "Vzz at other sites: La +4.21, Rh +0.09. Vzz at Rh is unsure, since it changes much with the k-points.", "At another element's site that isn't called unsure, a coarser mesh of k-points may change the gradient by up to a quarter, or by 0.04 × 10²¹ V/m² where it is small."]}, "run_times": {"this_property": ["r²SCAN single point with electric field gradients (13 atoms, 1,125 k-points): 17 s on 16 vCPUs (AMD EPYC).", "r²SCAN single point with electric field gradients (13 atoms, 400 k-points): 30 s on 4 vCPUs (AMD EPYC).", "r²SCAN single point (13 atoms, 400 k-points): 45 s on 4 vCPUs (AMD EPYC).", "Together these used 9.5 vCPU-minutes."]}}